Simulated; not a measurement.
{"formula": "InAsS4", "space_group": "I-4", "property": "point defect", "of": {"defect": "Sn on In's site"}, "method": {"name": "r²SCAN+rVV10 supercell at one k-point, searched from several starting structures in PBEsol, corrected for its size, and set against HSE06's band edges", "program": "VASP 6.6.1, with our DFT code for the band edges and the permittivity, and pydefect 0.10.1 for the correction"}, "notes": ["Charges from +1 to −1 were calculated, in a supercell of 48 atoms whose images lie 11.4 Å apart. There, at one mean-value k-point, away from Γ, VASP relaxed eleven defect structures with PBEsol, and then, with r²SCAN+rVV10, the best at each charge that the defect held. A relaxation stops, often at its first step in the second functional, once it is predicted to gain under 4 meV more in the first or 8 meV in the second, and that gain is counted. One that runs out of steps may have up to 50 meV left. The size correction (after Kumagai and Oba) uses a static permittivity of 8.3 to 10.5 by axis.", "The remaining notes are on the crystal's structure and ground state.", "The gap in r²SCAN+rVV10 is typically 20 to 30% too narrow, by our tests."], "caution": "Some of these results are doubtful; see the notes after them.", "structure": {"cell": {"a": 5.703, "c": 9.33}, "sites": [["In", "2a", 0, 0, 0], ["As", "2c", 0, 0.5, 0.25], ["S", "8g", 0.2063, 0.2518, 0.3744]], "relaxed_in": "r²SCAN+rVV10", "starting_structure": "a calculated one from the Alexandria database"}, "values": {"host_band_gap_eV": 2.94, "stable_charges": [1, -1], "further_charges_may_be_stable": true, "transition_levels": [{"charges": "+1/-1", "above_valence_band_eV": 1.95, "below_conduction_band_eV": 0.98}], "formation_energy_with_fermi_level_at_valence_band_top_eV": {"+1": -0.87, "0": 1.13, "-1": 3.03}, "formation_energy_with_fermi_level_in_mid_gap_eV": 0.6, "growth_for_these_energies": {"favours_the_defect": "most", "chemical_potentials_from_elements_at_0_K_eV": {"Sn": -1.56, "In": -1.93}, "in_equilibrium_with": ["the phases into which the crystal would decompose, in its place", "elemental S", "solid In₂S₃ from the Materials Project", "solid SnS₂ from the Materials Project"]}, "capture_of_a_carrier": {"charge_before": -1, "captures": "hole", "zero_phonon_line_eV": 1.9, "relaxation_energy_eV": 0.77, "mean_phonon_energy_meV": 18, "huang_rhys_factor": 42.5, "classical_barrier_to_nonradiative_capture_eV": 0.41, "emission_peak_if_radiative_eV": 1.12, "emission_width_at_300_K_eV": 0.48}}, "ground_state": {"method": "r²SCAN+rVV10", "program": "our DFT code", "energy_above_hull_meV_per_atom": 84, "magnetic_order": "none"}, "notes_on_the_results": {"notes": ["Aligned by the mean electrostatic potential, HSE06's valence-band top lies 0.43 eV below r²SCAN+rVV10's, and its conduction-band bottom 0.36 eV above r²SCAN+rVV10's, whose gap is 2.15 eV with the supercell's settings. Unless it is said below, a deep level stays put while those edges move, so its depth changes by that edge's shift.", "The level (+1/−1) takes more than one electron at once, but there the charge 0 lies 0.05 eV higher, so near that a negative U isn't shown.", "At a charge of +1, it has 4 S at 2.44 Å, where In had 4 S at 2.49 Å. At a charge of −1, it has 4 S at 2.59 to 3.10 Å, where In had 4 S at 2.49 Å, and lies 0.6 Å off the site, and one S atom has moved 1.0 Å away from the defect's site.", "These energies put the crystal 84 meV per atom above its competing phases of other formulas, so it is taken as level with them, which narrows the chemical potentials' range or fixes them.", "At a charge of −1 the defect can capture a hole from the valence-band top, which frees 1.90 eV. The atoms then move, by 9.6 amu^½ Å in mass-weighted distance, and give 0.77 eV to phonons, so the emission peaks at 1.12 eV. Of that relaxation, 0.11 eV is the correction for the cell's size, mostly for the ions' polarisation beyond it. The motion and its forces are only those within the cell. By the forces that set off that motion, the phonons' mean energy is 18 meV, and so the Huang–Rhys factor is 42. That makes the band 0.28 eV wide at half its height in the cold, and 0.48 eV at 300 K. The two states' parabolas cross 0.41 eV up, which is the classical barrier to capture without light. Any error in HSE06's gap passes into these energies. This capture is at the level (0/−1), 1.90 eV above the valence-band top and 1.04 eV below the conduction-band bottom. That isn't among the levels above, since the state at a charge of 0 misses being stable by 0.05 eV where it comes nearest. In that state, with one unpaired electron and 74% of the atoms' spin on one Sn and two S, it has 4 S at 2.55 to 2.62 Å, where In had 4 S at 2.49 Å, and lies 0.5 Å off the site. Stiff modes rule the phonons' mean energy, so the Huang–Rhys factor is a lower bound. In our tests in GaN, this method's emission peaks were 0.15 to 0.9 eV too low.", "With the Fermi level less than 0.87 eV above the valence-band top its energy is below zero, so it would form until it had pushed the Fermi level back. No growth is in equilibrium with so unstable a crystal. Its own atoms' chemical potentials are on average 0.08 eV higher than those that are used, and one element's may be many times that, which would shift the formation energies, but not the levels.", "Only the nearest neighbours are listed, so longer bonds may be left out. HSE06 often makes so wide a gap too narrow, by a few tenths of an eV or, in the widest, by over 2 eV, so levels may lie further from one edge or both than is given, and one just inside the true gap may be missed. The edges' error also passes into the formation energies of charged states, and of those with a shallow or localised carrier."], "on_the_method": {"known_error": "Twenty donors' levels were 0.15 eV from measured ones on average, but the seven deeper than 0.1 eV were 0.4 off and the worst 1.4; formation energies were 0.5 eV off for Schottky and Frenkel pairs, nearly all in halides, and a like calculation of neutral oxygen vacancies was 0.8 eV off."}}, "run_times": {"this_property": ["Our DFT code, r²SCAN single point, 2 runs (6 atoms): 6 s (4×4×4 k-mesh) and 8 s (245 k-points) on 4 vCPUs.", "Our DFT code, r²SCAN single point with band energies, 2 runs (6 atoms, 4×4×4 k-mesh): 6 s (bands at 18 k-points) and 12 s (bands at 81 k-points) on 4 vCPUs (Intel Xeon 6975P-C).", "Our DFT code, HSE06 single point with band energies (6 atoms, 4×4×4 k-mesh, bands at 2 k-points): 19 s on 16 vCPUs (AMD EPYC).", "Our DFT code, r²SCAN single point with band energies (6 atoms, 5×5×5 k-mesh, bands at 4 k-points): 7 s on 4 vCPUs (AMD EPYC).", "Our DFT code, r²SCAN DFPT Γ-point phonons, permittivity and Born charges with their ground state (6 atoms, 5×5×5 k-mesh, further k-points of its own for the field's response): 26 s on 4 vCPUs (Intel Xeon 6975P-C).", "pydefect, finite-size charge corrections, 11 runs: 2 to 3 s each on 4 vCPUs (AMD EPYC), summing to 24 s.", "Its runs, timed or not, include those on the perfect crystal, and any on an element, but not those behind its hull of competing phases."]}}